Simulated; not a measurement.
{"formula": "TlZrS2Cl", "space_group": "P2_1/m", "property": "spin–orbit splittings at the band edges", "method": {"name": "r²SCAN with spin–orbit coupling", "program": "dft", "known_error": "In our tests on 11 semiconductors with no atom heavier than tellurium, r²SCAN's split-off energies were typically 5% under the measured ones (in Carrier and Wei, arXiv:cond-mat/0403409), while its gaps are usually too narrow, and its spin splittings have had only one test against measurement (Sakano et al., arXiv:1205.3005)."}, "notes": ["The bands, and so the gap, were made self-consistent with spin–orbit coupling, with no atom moved.", "The crystal has an inversion, which with time reversal keeps every level twofold, so no band's spins are split.", "Coordinates of k are in the reciprocal axes of the conventional cell.", "The remaining notes are on the crystal's structure and ground state.", "The gap in r²SCAN+rVV10 is typically 20 to 30% too narrow, by our tests."], "structure": {"cell": {"a": 8.353, "b": 3.716, "c": 8.803, "beta": 107.76}, "sites": [["Tl", "2e", 0.1986, 0.25, 0.2618], ["Zr", "2e", 0.6845, 0.25, 0.1467], ["S", "2e", 0.1239, 0.25, 0.8834], ["S", "2e", 0.5324, 0.25, 0.8421], ["Cl", "2e", 0.7876, 0.25, 0.4401]], "relaxed_in": "r²SCAN+rVV10", "starting_structure": "a calculated one from the Alexandria database"}, "values": {"r²SCAN_gap_without_the_coupling_eV": 1.43, "r²SCAN_gap_with_the_coupling_eV": 1.42, "valence_top_at": "zone-boundary point k = (0.5, 0, −0.5)", "conduction_bottom_at": "zone-boundary point k = (0.5, 0, −0.5)", "valence_spin_splitting_meV": 0, "valence_spin_splitting_coefficient_α_eV_Å": 0, "conduction_spin_splitting_meV": 0, "conduction_spin_splitting_coefficient_α_eV_Å": 0}, "ground_state": {"method": "r²SCAN+rVV10", "program": "dft", "energy_above_hull_meV_per_atom": 5, "magnetic_order": "none"}, "notes_on_the_results": {"notes": ["Without the coupling, neither edge is a threefold level that lies clear of the other bands, so no split-off energy is given."]}, "run_times": {"this_property": ["r²SCAN single point, 2 runs (10 atoms): 6 s (36 k-points) and 13 s (150 k-points) on 4 vCPUs (Intel Xeon).", "r²SCAN single point with band energies, 2 runs (10 atoms, 36 k-points): 11 s (bands at 11 k-points) and 14 s (bands at 66 k-points) on 4 vCPUs (Intel Xeon).", "r²SCAN+SOC single point with band energies (10 atoms, 36 k-points, with a search for the band edges over many further k-points): 12 s on 16 vCPUs (Intel Xeon).", "Together these used 6.1 vCPU-minutes."]}}